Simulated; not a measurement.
{"formula": "AcVO4", "space_group": "I4_1/amd", "property": "effective masses", "method": {"name": "r²SCAN without spin–orbit coupling or phonons, as the bare bands' conductivity masses, averaged over each edge's carriers at 300 K", "program": "The DFT code and BoltzTraP2 26.3.1", "known_error": "In our tests against HSE06 with spin–orbit coupling, r²SCAN's mean masses were 8% off for the electrons of 12 semiconductors and 13% off for the holes of nine, which were mostly too light."}, "notes": ["A carrier's mass is the harmonic mean over directions.", "The distance to the next band is the least at one k-point, among the states within 0.1 eV of the edge.", "Coordinates of k are in the reciprocal axes of the conventional cell.", "The remaining notes are on the crystal's structure and ground state.", "In our tests on thirteen oxides of pentavalent V, the gap in r²SCAN was from 13% narrower than the measured one to 30% wider, and more often wider."], "structure": {"origin_choice": 2, "cell": {"a": 7.644, "c": 6.712}, "sites": [["Ac", "4a", 0, 0.75, 0.125], ["V", "4b", 0, 0.25, 0.375], ["O", "16h", 0, 0.0763, 0.2135]], "relaxed_in": "r²SCAN", "starting_structure": "a calculated one, made by putting other elements into a structure from the Materials Project or the Crystallography Open Database and relaxing it with the learned potential PET-OMat"}, "values": {"electron_mass_mₑ": 1.3, "electron_masses_by_direction_mₑ": {"in the ab plane": 1.4, "along c": 1.2}, "electron_density_of_states_mass_mₑ": 1.3, "effective_density_of_conduction_states_at_300_K_per_cm3": 3.6e+19, "conduction_bottom_at": "Γ", "distance_to_the_next_conduction_band_eV": 0.6, "hole_mass_mₑ": 2.0, "hole_masses_by_direction_mₑ": {"in the ab plane": 1.8, "along c": 2.6}, "hole_density_of_states_mass_mₑ": 7.5, "effective_density_of_valence_states_at_300_K_per_cm3": 5.1e+20, "valence_top_at": "zone-boundary point k = (0.5, 0, 0.5)", "distance_to_the_next_valence_band_eV": 0.0}, "ground_state": {"method": "r²SCAN", "program": "dft", "energy_above_hull_meV_per_atom": 0, "magnetic_order": "none"}, "run_times": {"this_property": ["r²SCAN single point with band energies, 2 runs (12 atoms, 45 k-points): 11 s (bands at 36 k-points) and 26 s (bands at 82 k-points) on 4 vCPUs (Intel Xeon).", "r²SCAN single point with band energies, 4 runs (12 atoms, 45 k-points): from 8 s (bands at 195 k-points) to 11 s (bands at 320 k-points) on 16 vCPUs (AMD EPYC), summing to 39 s.", "BoltzTraP2, band interpolation and Boltzmann transport (12 atoms, 7 bands, 525 irreducible k-points): 21 s on 4 vCPUs (AMD EPYC).", "Together these used 14 vCPU-minutes."]}}